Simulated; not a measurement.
{"material": "amorphous SiO₂/largely crystalline HfO₂ with an oxide layer of 50% Ce and 50% Sn", "family": "dipole layers between amorphous silica and largely crystalline hafnia", "design": {"dopant": "Sn", "codopant": "Ce", "share": 50}, "added_cations_1e14_per_cm2": {"Ce": 3.63, "Sn": 3.63}, "method": "Learned potentials made this structure. NEP89 quenched the two films, and PET-MAD relaxed them, and then, with every mass set to 25 u, melted the middle of the stack at 5000 K, held it at 3200 K for 4.5 ps, cooled it to 1400 K in 9 ps and then to 100 K, and relaxed it. r²SCAN at 500 eV (PAW, Γ point, dipole correction) then relaxed it for up to 12 steps, towards 0.12 eV/Å. Atoms tagged 0 stayed where the potentials put them, and those tagged 2 moved as one body. The undoped stacks' and crystalline oxides' values were calculated beforehand in the DFT code, with the same PAW files. A threshold shift is the vacuum step of a blank, which is the same stack with a layer of HfO₂, less this stack's.", "check_against_measurements": "This method missed its check: for six elements, differences between mean shifts were 0.32 V off, where 0.25 was allowed and predicting no change gives 0.44. That supports a large change's direction, and not its size. The other quantities are unchecked. No measured shift was compared for Ce. No measured shift was compared for Sn.", "limits": "There is no silicon channel, gate metal or fixed charge, and the layer was put at the interface by hand. The potentials have no explicit long-range electrostatics. PET-MAD's energies favour large dipoles more than r²SCAN's do, so it probably exaggerates differences between layers. The slab's free faces can set its gap. The melt's height is fixed by an assumed volume for each oxide, which the added thickness mostly repeats.", "note": "This is one small glass. Its step scatters from glass to glass by 0.6 to 1.2 V, depending on the layer, so only the mean of many is a prediction. A state's shares are as the DFT code divides it among the atoms, and another division would give other shares.", "zero_of_the_shifts": "The blank only adds HfO₂ to HfO₂, which should shift nothing, yet its vacuum step lies 0.26 ± 0.05 V from that of the stack with no layer, for an unknown cause. So the zero of these shifts is unsure by about that much, and those from the blank were mostly more negative than the measured ones.", "threshold_shift_of_all_cells_V": {"mean": -0.331, "standard_error": 0.055, "cells": 119, "mean_from_the_stack_with_no_layer": -0.073}, "r2SCAN": {"vacuum_step_hafnia_less_silica_eV": -1.676, "slab_gap_eV": 1.107, "highest_filled_state_shares": {"O": 0.93, "Si": 0.0, "Hf": 0.03, "Ce": 0.02, "Sn": 0.02}, "lowest_empty_state_shares": {"O": 0.04, "Si": 0.0, "Hf": 0.0, "Ce": 0.96, "Sn": 0.0}, "threshold_shift_V": 0.176, "largest_force_left_eV_per_angstrom": 0.105, "dopants": {"Ce": {"effective_coordination_number": 4.6, "oxygen_bond_angstrom": 2.223, "share_of_its_oxygens_on_Si": 0.56, "share_of_its_oxygens_on_Hf": 0.22}, "Sn": {"effective_coordination_number": 5.32, "oxygen_bond_angstrom": 2.045, "share_of_its_oxygens_on_Si": 0.57, "share_of_its_oxygens_on_Hf": 0.24}}, "Si_O_Si_bridges": 37, "oxygens_on_one_Si": 22, "O_O_bonds": 0}, "structure_from_the_learned_potentials": {"cell_angstrom": [10.5, 10.5, 29.0], "elements": "O Si O O O O Si O O O Si O O O Si O O Si O Si O Si O O O Si O Si Si O Si Si O O O O Si O O O O O Si O O O O O Si Si Si Si O O O O O O O O Si O O Si Si Si O O Si O Si O O Hf O Hf Hf Hf Hf O Hf O Hf Hf O O Hf O Hf O Hf O Hf O O Hf O O O Hf O Hf O O O O O O O O O O Hf O O O O O O O O O O O Hf Hf Hf O Hf O O Hf O O O O Hf O Hf O Hf O O O O O O O O O O O Ce Sn Ce Sn O Ce O Sn Ce O O O O O Sn O", "tags": "010100001001101001000101011101000010001111011110110101011011111010010011112211221221121212112222111112212221122121222111122212211112121112222121111111111111111111111111", "positions_angstrom": [[2.121, 7.28, 5.02], [6.421, 8.803, 9.727], [10.264, 1.556, 7.755], [6.475, 1.027, 18.861], [2.691, 8.242, 7.51], [8.355, 8.876, 6.575], [4.831, 10.38, 5.904], [0.05, 10.174, 5.794], [6.425, 7.248, 10.242], [6.27, 8.581, 8.143], [0.687, 0.964, 6.532], [1.805, 1.073, 11.843], [1.43, 2.515, 9.669], [10.127, 7.461, 5.391], [2.19, 0.02, 17.108], [0.096, 8.623, 7.807], [5.405, 4.219, 6.17], [6.153, 5.691, 9.814], [1.073, 3.748, 7.36], [0.381, 2.865, 8.514], [3.674, 9.359, 5.326], [5.818, 10.268, 12.231], [3.021, 3.514, 5.497], [9.128, 9.287, 15.718], [0.8, 4.905, 5.036], [8.737, 3.337, 13.133], [5.164, 6.631, 13.536], [9.853, 3.692, 16.049], [0.868, 6.426, 5.604], [3.153, 8.206, 13.261], [1.425, 3.586, 5.785], [3.498, 0.993, 8.127], [4.831, 1.484, 5.43], [4.603, 10.494, 7.496], [7.671, 9.851, 9.712], [6.742, 6.724, 6.413], [9.913, 8.779, 6.345], [4.023, 2.496, 7.729], [3.354, 0.818, 9.705], [1.253, 6.453, 12.123], [9.382, 1.04, 10.592], [7.595, 4.949, 9.824], [6.857, 8.356, 6.657], [0.123, 8.689, 11.671], [7.123, 3.466, 12.938], [9.804, 3.848, 9.232], [5.403, 9.543, 10.802], [1.055, 6.288, 7.223], [0.456, 7.25, 10.948], [9.125, 4.799, 10.347], [1.317, 7.613, 8.113], [7.8, 0.696, 10.639], [0.813, 2.128, 5.382], [8.866, 3.635, 17.414], [2.126, 0.716, 7.274], [3.524, 3.042, 11.168], [9.466, 1.872, 13.209], [6.137, 9.443, 5.661], [4.568, 3.893, 13.407], [1.477, 7.4, 9.688], [2.538, 1.879, 10.652], [6.774, 1.939, 10.39], [5.292, 4.937, 10.97], [5.452, 5.758, 6.783], [10.234, 8.878, 16.795], [3.242, 7.932, 5.992], [4.287, 6.706, 6.177], [2.97, 9.238, 17.9], [4.372, 2.923, 6.186], [5.309, 5.519, 8.39], [4.618, 8.105, 13.993], [7.415, 0.1, 12.137], [0.681, 9.877, 20.29], [7.477, 5.443, 18.347], [2.54, 3.293, 21.959], [4.29, 4.708, 22.445], [4.345, 7.351, 17.29], [9.651, 3.681, 19.683], [4.29, 9.955, 22.458], [6.045, 5.82, 22.164], [5.807, 7.956, 19.901], [9.539, 3.29, 21.963], [0.79, 4.705, 22.445], [2.348, 8.804, 19.886], [2.549, 6.464, 17.637], [2.54, 0.568, 22.162], [9.502, 7.611, 19.971], [4.289, 8.581, 23.93], [9.426, 0.448, 19.31], [7.786, 3.332, 23.917], [4.661, 0.316, 18.588], [5.693, 6.403, 18.51], [9.541, 2.039, 23.546], [2.539, 8.541, 21.975], [4.287, 3.336, 23.915], [0.791, 9.953, 22.458], [5.562, 8.946, 18.237], [7.588, 7.048, 19.933], [2.477, 4.006, 18.258], [2.507, 5.688, 19.543], [6.428, 3.626, 18.247], [7.792, 4.705, 22.448], [0.79, 6.139, 23.975], [8.164, 9.678, 20.303], [4.291, 0.896, 23.975], [6.037, 3.295, 21.961], [6.038, 8.543, 21.975], [0.443, 2.063, 19.515], [2.682, 0.218, 15.615], [0.791, 0.895, 23.976], [0.793, 3.334, 23.915], [7.399, 5.907, 16.41], [2.541, 7.286, 23.554], [2.354, 5.809, 14.406], [7.796, 6.139, 23.978], [9.54, 0.562, 22.167], [6.042, 0.568, 22.164], [0.981, 4.46, 20.36], [1.106, 7.215, 19.998], [4.518, 8.274, 15.574], [9.472, 5.707, 19.034], [9.542, 5.818, 22.16], [9.538, 8.539, 21.973], [4.29, 6.14, 23.974], [6.371, 2.706, 19.981], [7.789, 9.953, 22.46], [6.041, 2.043, 23.545], [4.458, 5.587, 16.189], [2.468, 2.702, 19.721], [3.946, 4.553, 20.369], [9.609, 8.502, 18.233], [2.541, 2.044, 23.544], [4.224, 9.731, 20.364], [2.539, 5.82, 22.159], [0.604, 10.233, 17.273], [2.685, 1.138, 18.218], [7.034, 1.904, 17.005], [7.791, 0.894, 23.98], [9.542, 7.286, 23.554], [0.791, 8.581, 23.93], [6.042, 7.288, 23.556], [3.8, 7.299, 19.796], [7.786, 8.58, 23.931], [7.708, 4.387, 20.335], [4.372, 1.95, 19.919], [5.573, 9.291, 13.47], [9.724, 6.325, 10.42], [5.178, 0.941, 16.714], [10.487, 2.221, 15.802], [5.032, 1.163, 12.586], [9.331, 4.159, 11.84], [0.474, 4.804, 16.268], [4.211, 1.748, 14.915], [5.551, 2.981, 11.693], [6.251, 5.004, 14.924], [2.472, 4.875, 16.288], [0.799, 7.917, 16.033], [1.152, 7.979, 13.947], [8.721, 0.811, 17.521], [10.488, 0.373, 12.061], [3.378, 5.459, 12.622], [0.195, 10.155, 13.881], [5.902, 3.149, 15.666], [7.557, 1.305, 15.177], [2.915, 3.088, 15.53], [8.953, 4.046, 14.631], [9.394, 0.701, 15.155], [8.384, 2.045, 19.981]]}, "structure_after_r2SCAN": {"cell_angstrom": [10.5, 10.5, 29.0], "elements": "O Si O O O O Si O O O Si O O O Si O O Si O Si O Si O O O Si O Si Si O Si Si O O O O Si O O O O O Si O O O O O Si Si Si Si O O O O O O O O Si O O Si Si Si O O Si O Si O O Hf O Hf Hf Hf Hf O Hf O Hf Hf O O Hf O Hf O Hf O Hf O O Hf O O O Hf O Hf O O O O O O O O O O Hf O O O O O O O O O O O Hf Hf Hf O Hf O O Hf O O O O Hf O Hf O Hf O O O O O O O O O O O Ce Sn Ce Sn O Ce O Sn Ce O O O O O Sn O", "tags": "010100001001101001000101011101000010001111011110110101011011111010010011112211221221121212112222111112212221122121222111122212211112121112222121111111111111111111111111", "positions_angstrom": [[2.121, 7.28, 5.02], [6.436, 8.649, 9.728], [10.264, 1.556, 7.755], [6.409, 0.487, 18.697], [2.691, 8.242, 7.51], [8.355, 8.876, 6.575], [4.831, 10.38, 5.904], [0.05, 10.174, 5.794], [6.439, 7.1, 10.235], [6.27, 8.581, 8.143], [0.687, 0.964, 6.532], [1.773, 0.917, 11.813], [1.421, 2.475, 9.673], [10.127, 7.461, 5.391], [2.131, -0.53, 16.957], [0.096, 8.623, 7.807], [5.405, 4.219, 6.17], [6.148, 5.555, 9.809], [1.073, 3.748, 7.36], [0.381, 2.865, 8.514], [3.674, 9.359, 5.326], [5.802, 10.055, 12.212], [3.021, 3.514, 5.497], [9.148, 8.696, 15.544], [0.8, 4.905, 5.036], [8.733, 3.09, 13.082], [5.212, 6.335, 13.431], [9.796, 3.274, 15.999], [0.868, 6.426, 5.604], [3.182, 7.86, 13.206], [1.425, 3.586, 5.785], [3.498, 0.993, 8.127], [4.831, 1.484, 5.43], [4.603, 10.494, 7.496], [7.726, 9.628, 9.775], [6.742, 6.724, 6.413], [9.913, 8.779, 6.345], [4.023, 2.496, 7.729], [3.356, 0.765, 9.697], [1.232, 6.312, 12.082], [9.384, 0.856, 10.582], [7.58, 4.806, 9.821], [6.857, 8.356, 6.657], [0.113, 8.561, 11.687], [7.11, 3.194, 12.884], [9.807, 3.811, 9.249], [5.389, 9.368, 10.778], [1.055, 6.288, 7.223], [0.434, 7.144, 10.932], [9.098, 4.709, 10.376], [1.317, 7.613, 8.113], [7.808, 0.504, 10.649], [0.813, 2.128, 5.382], [8.82, 3.155, 17.36], [2.126, 0.716, 7.274], [3.485, 2.911, 11.202], [9.508, 1.684, 13.125], [6.137, 9.443, 5.661], [4.574, 3.65, 13.352], [1.45, 7.341, 9.681], [2.49, 1.768, 10.649], [6.758, 1.728, 10.373], [5.288, 4.738, 10.924], [5.452, 5.758, 6.783], [10.191, 8.29, 16.685], [3.242, 7.932, 5.992], [4.287, 6.706, 6.177], [2.897, 8.695, 17.765], [4.372, 2.923, 6.186], [5.309, 5.519, 8.39], [4.656, 7.785, 13.93], [7.39, -0.088, 12.145], [0.603, 9.273, 20.149], [7.426, 4.899, 18.268], [2.478, 2.689, 21.827], [4.229, 4.103, 22.313], [4.314, 6.843, 17.186], [9.595, 3.094, 19.551], [4.228, 9.35, 22.326], [5.983, 5.215, 22.032], [5.784, 7.412, 19.781], [9.477, 2.685, 21.831], [0.728, 4.1, 22.313], [2.302, 8.228, 19.765], [2.524, 5.946, 17.546], [2.478, -0.037, 22.03], [9.489, 7.013, 19.856], [4.227, 7.976, 23.798], [9.346, -0.133, 19.19], [7.724, 2.728, 23.785], [4.603, -0.234, 18.448], [5.641, 5.866, 18.399], [9.479, 1.434, 23.415], [2.478, 7.937, 21.843], [4.225, 2.731, 23.784], [0.73, 9.349, 22.326], [5.519, 8.413, 18.125], [7.552, 6.487, 19.821], [2.448, 3.463, 18.109], [2.482, 5.113, 19.436], [6.348, 3.089, 18.11], [7.73, 4.101, 22.316], [0.728, 5.535, 23.844], [8.069, 9.119, 20.177], [4.229, 0.292, 23.843], [5.976, 2.691, 21.829], [5.976, 7.938, 21.843], [0.368, 1.472, 19.364], [2.614, -0.354, 15.458], [0.729, 0.291, 23.844], [0.731, 2.729, 23.783], [7.364, 5.419, 16.345], [2.479, 6.682, 23.422], [2.294, 5.483, 14.325], [7.734, 5.535, 23.846], [9.478, -0.042, 22.035], [5.981, -0.037, 22.032], [0.948, 3.856, 20.218], [1.071, 6.626, 19.89], [4.56, 7.838, 15.514], [9.438, 5.15, 18.952], [9.48, 5.213, 22.028], [9.477, 7.934, 21.841], [4.228, 5.536, 23.842], [6.286, 2.151, 19.837], [7.727, 9.348, 22.328], [5.979, 1.439, 23.413], [4.405, 5.112, 16.036], [2.4, 2.138, 19.56], [3.913, 3.96, 20.236], [9.558, 7.963, 18.122], [2.479, 1.439, 23.412], [4.159, 9.177, 20.227], [2.477, 5.215, 22.028], [0.528, 9.703, 17.1], [2.625, 0.6, 18.04], [6.896, 1.395, 16.835], [7.729, 0.29, 23.848], [9.48, 6.681, 23.422], [0.729, 7.976, 23.798], [5.98, 6.684, 23.424], [3.759, 6.744, 19.683], [7.724, 7.975, 23.799], [7.644, 3.809, 20.203], [4.3, 1.377, 19.772], [5.515, 9.072, 13.451], [9.677, 6.241, 10.442], [5.103, 0.401, 16.556], [10.458, 1.819, 15.761], [4.994, 0.941, 12.533], [9.288, 4.059, 11.865], [0.416, 4.39, 16.217], [4.117, 1.323, 14.796], [5.528, 2.769, 11.648], [6.223, 4.584, 14.827], [2.397, 4.43, 16.156], [0.813, 7.374, 15.958], [1.16, 7.772, 13.906], [8.659, 0.264, 17.355], [10.465, 0.217, 12.087], [3.357, 5.224, 12.564], [0.199, 9.92, 13.884], [5.79, 2.63, 15.53], [7.593, 0.877, 15.044], [2.776, 2.68, 15.307], [8.884, 3.705, 14.626], [9.395, 0.215, 15.306], [8.315, 1.472, 19.831]]}, "run_times": ["melt and quench of 2 cells with the learned potential PET-MAD, 64 runs (168 atoms): 2,200 to 5,643 s each on 4 vCPUs (AMD EPYC, Intel Xeon).", "r²SCAN relaxation, 127 runs (168 atoms): 482 to 7,716 s each on 16 vCPUs (AMD EPYC, Intel Xeon).", "HSE06 single point, 4 runs (168 atoms): 494 to 1,278 s each on 16 vCPUs (AMD EPYC, Intel Xeon)."]}